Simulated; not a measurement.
{"property": "migration barrier, by several methods", "host": "La2O3", "host_structure": "hexagonal", "defect": "interstitial Zn", "charge": 0, "unpaired_electrons": 0, "definition": "The highest point of the lowest path that was found on which the guest can travel without end in at least one direction, counted from the defect's lowest form (a form is a relaxed local minimum), at a fixed charge and spin. As for diffusion in equilibrium, the path needn't pass through that form, though a guest that starts there has to get out of it first. The guest may take a host atom's site while that atom stays beside it (within 3.3 Å for the lowest form, unless the path has a lower one, and about 4.7 Å on the way, or 0.3 Å more in the larger cell). It leaves out the energy to form the defect, and any trapping at others. That path is r²SCAN's, for travel within the (0 0 1) plane. A rough first look in r²SCAN tried the charges +2 and 0. This one was taken as the lowest of those over part of the gap. It needn't be the stable one at a given Fermi level.", "in_every_method": "The structures are r²SCAN's, in fixed supercells on the host's r²SCAN lattice, and the other methods' values are at those. A method shares the doubts of those that it builds on. There is no zero-point, thermal or spin–orbit term, and the two functionals have no added dispersion term. The values are for supercells with no spin polarisation, and a state with opposite moments on two parts of the defect can be lower.", "check_against_measurements": "The only measured barriers of interstitials in oxides were of H, Li and He in TiO₂, SnO₂ and In₂O₃. The methods agreed far better with each other than with those. The search can miss a lower form or path, which no later method would mend, and a measured barrier can include trapping or be along a harder direction.", "methods": [{"method": "r²SCAN", "program": "dft", "how": "Plane-wave PAW DFT, on the host's r²SCAN lattice, with the supercell fixed and all atoms free. Forms were relaxed from many starts and joined by climbing-image elastic bands, in r²SCAN at 420 eV, in 90 sites with one mean-value k-point. The search then went on from its low forms and hops in 240 sites with the Γ point. In all it took 76 relaxations and 48 bands in r²SCAN. r²SCAN's barrier is from single points on the deciding structures, at 520 eV with one mean-value k-point. Those runs were made earlier, and aren't among the times below.", "known_error": "It missed 5 measured barriers in oxides by 0.42 eV on average (at worst 1.16 too low).", "barrier_eV": 0.92}, {"method": "HSE06", "program": "dft", "how": "r²SCAN's value, plus the change from r²SCAN to HSE06 in self-consistent single points, in 90 sites at 520 eV with one mean-value k-point.", "known_error": "It missed 5 measured barriers in oxides by 0.44 eV on average (at worst 1.17 too low).", "barrier_eV": 0.72}, {"method": "RPA+ on r²SCAN's orbitals", "program": "dft", "how": "r²SCAN's value, plus the change from r²SCAN to exact exchange with random-phase correlation and a local short-range correction, evaluated once on r²SCAN's orbitals. That is for the whole cell of 90 sites at 500 eV, without the cores' correlation, at the one k-point (½, ½, 0).", "known_error": "It missed 5 measured barriers in oxides by 0.47 eV on average (at worst 1.16 too low). Another k-point moved its change by up to 0.24 eV in a test with a small gap, and by 0.03 or less in four others.", "barrier_eV": 0.97, "each_run_with_its_scf": ["32.8 minutes on 32 vCPUs, with 27 GiB", "36.6 minutes on 32 vCPUs, with 27 GiB"]}, {"method": "RPA+ on HSE06's orbitals", "program": "dft", "how": "HSE06's value, plus the change from HSE06 to exact exchange with random-phase correlation and a local short-range correction, evaluated once on HSE06's orbitals. That is for the whole cell of 90 sites at 500 eV, without the cores' correlation, at the one k-point (½, ½, 0).", "known_error": "It missed 5 measured barriers in oxides by 0.47 eV on average (at worst 1.16 too low). Other k-points moved its change by up to 0.05 eV in five hops in Si and Ge.", "barrier_eV": 0.99, "each_run_with_its_scf": ["44.0 minutes on 32 vCPUs, with 43 GiB", "48.4 minutes on 32 vCPUs, with 43 GiB"]}, {"method": "CCSD(T) embedded in RPA+", "program": "dft", "how": "The value in RPA+ on HSE06's orbitals, plus the change when coupled cluster with singles, doubles and perturbative triples replaces it for a region around the defect, in the same cell and at the same k-point. It keeps about 8 to 11 virtual natural orbitals for each occupied one, with an MP2 correction for more. The rest of the crystal stays in RPA+.", "known_error": "It missed 5 measured barriers in oxides by 0.46 eV on average (at worst 1.13 too low). A larger region or more virtual orbitals moved it by up to 0.03 eV in five simple closed-shell hops.", "why_null": "It wasn't run, since a region of whole shells, with all the nearest neighbours of the atoms that change, would have over about 48 occupied orbitals, the limit that was set for these machines' memory.", "barrier_eV": null}], "structures": {"about": "r²SCAN's places in the smaller cell, in Å, of the atoms near the change, at the minimum and then at the saddle, where like atoms are paired by nearness. The saddle needn't lie beside the minimum, so the arrows needn't show a single hop, and an atom's periodic image may be nearer to the guest than the place that is shown.", "unit_cell_ang": [[3.936, 0.0, 0.0], [-1.968, 3.408, 0.0], [0.0, 0.0, 6.124]], "supercell_ang": [[-5.904, 10.225, 0.0], [-5.904, -10.225, 0.0], [0.0, 6.817, 12.248]], "atoms": ["Zn 0.00 0.00 0.00 → -1.30 -1.12 0.25", "O 0.16 -2.00 -0.90 → 0.27 -2.03 -2.24", "O -1.77 -0.89 0.90 → -1.83 -0.82 2.08", "La -3.72 -1.98 1.56 → -3.88 -2.02 1.67", "La 2.22 -0.86 -1.57 → 2.15 -0.86 -1.54", "La 0.20 -4.24 -1.54 → 0.19 -4.25 -1.54", "La 0.21 -1.97 -4.57 → 0.27 -2.03 -4.61", "La -1.81 1.48 1.60 → -1.82 1.55 1.67", "La -1.94 -0.92 -1.72 → -1.84 -0.82 -2.30", "La -1.76 -0.84 4.59 → -1.78 -0.85 4.55", "La 0.23 -2.14 1.72 → 0.42 -2.12 2.13", "O -1.87 1.41 -0.94 → -1.84 1.16 -0.77", "O -3.78 -2.01 -0.89 → -3.55 -1.81 -0.76", "O 2.23 -0.95 0.96 → 2.07 -0.99 0.89", "O 2.17 -3.09 -3.05 → 2.48 -3.31 -3.14", "O -3.70 0.31 3.06 → -4.05 0.46 3.13", "O 0.20 0.30 -3.13 → 0.13 0.65 -3.15", "O -1.82 -3.10 -3.04 → -2.13 -3.25 -3.15", "O 0.18 2.69 0.97 → 0.16 2.54 0.94", "O 2.29 1.48 -0.95 → 2.14 1.38 -0.88", "O 0.21 0.29 3.15 → 0.53 0.41 3.20", "O -1.72 -3.14 3.06 → -1.72 -3.48 3.20", "O 0.20 -4.29 0.91 → 0.27 -4.11 0.89", "La 0.20 2.53 -1.51 → 0.14 2.49 -1.50", "La 2.13 1.40 1.52 → 2.15 1.38 1.56"]}, "run_times": ["r²SCAN single point, in the DFT code, 2 runs (91 atoms): 17 to 18 s each on 16 vCPUs (AMD EPYC).", "HSE06 single point, in the DFT code, 2 runs (91 atoms): 78 to 87 s each on 16 vCPUs (AMD EPYC).", "RPA+ single point on r²SCAN's orbitals, in the DFT code, 2 runs (91 atoms): 1,967 to 2,200 s each on 32 vCPUs (AMD EPYC).", "RPA+ single point on HSE06's orbitals, in the DFT code, 2 runs (91 atoms): 2,643 to 2,903 s each on 32 vCPUs (AMD EPYC)."]}